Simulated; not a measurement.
{"formula": "Dy2CdS4", "space_group": "Fd-3m", "property": "band gap", "method": {"name": "HSE06, without phonons or spin–orbit coupling", "program": "our DFT code", "known_error": "In our tests on six semiconductors with 4f electrons in the core, HSE06's gap was narrower than the measured one, mostly an edge of absorption, by 0.35 eV on average and by up to 0.6."}, "notes": ["Real 4f levels can lie within the gap, and absorb light below it.", "The remaining notes are on the crystal's structure and ground state.", "Dy is calculated as trivalent, with its 4f electrons held in the core, so their moment and levels are left out. Its PAW file is pslibrary's, regenerated with an added f projector that was set by agreement with VASP."], "values": {"band_gap_eV": 2.02, "gap_type": "direct", "valence_top_at": "Γ", "conduction_bottom_at": "Γ", "least_direct_gap_eV": 2.02}, "measured": ["Measured: band gap 2.5 eV (spinel).", "Measured: band gap 2.5 eV (spinel, another study gives 1.20 eV)."], "structure": {"origin_choice": 2, "cell": {"a": 11.189}, "sites": [["Dy", "16c", 0, 0, 0], ["Cd", "8b", 0.375, 0.375, 0.375], ["S", "32e", 0.2433, 0.2433, 0.2433]], "relaxed_in": "r²SCAN+rVV10", "starting_structure": "a calculated one from the Materials Project"}, "ground_state": {"method": "r²SCAN+rVV10", "program": "our DFT code", "energy_above_hull_meV_per_atom": 16, "band_gap_eV": 1.47, "magnetic_order_without_4f_moments": "none"}, "run_times": {"this_property": ["Our DFT code, HSE06 single point (14 atoms, 4×4×4 k-mesh): 39 s on 16 vCPUs (AMD EPYC)."]}}